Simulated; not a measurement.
{"material": "amorphous Al₀.₆Si₀.₄O₁.₇ on SiGe", "family": "amorphous insulators on silicon, germanium and other cubic channels", "design": {"channel": "SiGe", "host": "Al", "guest": "Si", "share": 0.4, "nitrogen": 0}, "what": "one periodic stack of amorphous Al₀.₆Si₀.₄O₁.₇ and SiGe(001), with two interfaces", "formula": "Al30Ge44O101Si64", "method": "A stack is periodic, with two abrupt interfaces on SiGe(001), and has no native oxide, interlayer, hydrogen or fixed charge. The insulator has just enough extra anions to take the electrons of the faces' cut bonds. The channel is an unstrained, ordered cell of eight atoms, and not a random alloy. The insulator was melted and quenched between the faces by the learned potential PET-MAD, with every mass set to 25 u, under restraints that keep the channel whole, its back bonds free of anions, the anions apart and the film unpolarised. Then r²SCAN relaxed it for up to about eight steps at one k-point, with the channel's inner planes held, and lined up the two sides by the potentials at their atoms. The insulator's edges are medians over 6 cells of the glass alone, which PET-MAD quenched and r²SCAN relaxed. They are from PBE0 with 1/ε∞ of exact exchange, in one snapshot of PET-MAD's zero-point and 300 K vibrations. The channel's edges are HSE06's at r²SCAN's lattice, with the valence edge raised as spin–orbit coupling raises r²SCAN's. The code is our DFT code, but for the channel's lattice and spin–orbit shift and the glass's ε∞, which are VASP's.", "check_against_measurements": {"summary": "This method failed its check, against internal photoemission from one group on 12 channels and photoemission from seven groups on silicon. Between channels, a change in the insulator's conduction edge over the channel's valence edge was 0.68 eV off (root mean square), where 0.5 was allowed and predicting no change gives 0.70. A change of insulator was 0.69 eV off for electrons, against 0.64, and 0.87 for holes, against 0.92. Without silica, both were about twice as far off as predicting no change. Against internal photoemission, the conduction edges of insulators other than silica lay 0.5 eV too low on silicon, on average, and 0.5 eV too high on germanium. Barriers for holes were 0.7 eV too high on average, and Al₂O₃'s and HfO₂'s on silicon 0.9 to 2.3 eV too high. Nine of the alloy channels weren't compared, SiGe among them. The channel's gap, which the barrier for electrons subtracts, is unchecked, as are the density, the permittivity and the bonds.", "properties": {}}, "caveats": ["The potential feels no long-range field, and it sets where the ions near the interface end up, and so the interface's dipole. Melting eight pairs again in r²SCAN moved their mean barriers by up to 0.7 eV, and the standard errors leave that out.", "A stack has a gap if r²SCAN gives it over 0.3 eV at its one k-point. The others are averaged in, and the mean is unsound if they are the majority.", "By our own rule, a cell is partly crystallised if its cations' strongest Bragg peak is over half a perfect crystal's. Glassy ones have 0.15 to 0.4 of it, and some lie between.", "The hybrid's gaps of these glasses can miss those of real films by about 2 eV either way. Silica's is 9.9 eV against a measured 8.9 (Afanas'ev and Stesmans, 2000)."], "this_stack": {"electron_barrier_ev": 3.571, "hole_barrier_ev": 3.689, "r2scan_gap_at_one_k_point_ev": 0.109}, "mean_of_all_stacks": {"electron_barrier_ev": 3.029, "hole_barrier_ev": 4.23, "percent_with_a_gap": 80.0}, "partly_crystallised": false, "strongest_bragg_peak_of_the_cations": 0.162, "mean_atom_of_the_channel_faces": {"bonds_to_insulator_anions": 2.0, "bonds_to_insulator_cations": 0.0, "bonds_along_the_face": 0.125, "share_with_under_four_bonds": 0.0}, "largest_force_left_ev_angstrom": 0.066, "quench_ps": 13.8, "structure_from_learned_potential": {"lattice_angstrom": [[11.106, 0.0, 0.0], [0.0, 11.106, 0.0], [0.0, 0.0, 30.713]], "sites_fractional": [["Si", 0.9856, 0.9788, 0.4545], ["Ge", 0.2866, 0.3009, 0.4511], ["Si", 0.9885, 0.4779, 0.4547], ["Ge", 0.2694, 0.7745, 0.4642], ["Si", 0.4694, 0.9936, 0.4526], ["Ge", 0.7638, 0.2858, 0.4435], ["Si", 0.5225, 0.486, 0.4506], ["Ge", 0.7617, 0.7864, 0.4517], ["Si", 0.127, 0.3865, 0.4068], ["Ge", 0.3762, 0.1368, 0.4072], ["Si", 0.1235, 0.8748, 0.4102], ["Ge", 0.399, 0.6372, 0.4142], ["Si", 0.6286, 0.386, 0.3963], ["Ge", 0.8867, 0.127, 0.4098], ["Si", 0.6118, 0.885, 0.4068], ["Ge", 0.8854, 0.6319, 0.4122], ["Si", 0.009, 0.2523, 0.3629], ["Ge", 0.2469, 0.004, 0.3639], ["Si", 0.0067, 0.7503, 0.3635], ["Ge", 0.2561, 0.5147, 0.3646], ["Si", 0.5048, 0.2496, 0.3597], ["Ge", 0.7483, 0.008, 0.3636], ["Si", 0.5063, 0.754, 0.3614], ["Ge", 0.7595, 0.5163, 0.3601], ["Si", 0.1223, 0.125, 0.3164], ["Ge", 0.3778, 0.375, 0.3164], ["Si", 0.1223, 0.625, 0.3164], ["Ge", 0.3778, 0.875, 0.3164], ["Si", 0.6223, 0.125, 0.3164], ["Ge", 0.8778, 0.375, 0.3164], ["Si", 0.6223, 0.625, 0.3164], ["Ge", 0.8778, 0.875, 0.3164], ["Si", 0.0027, 0.0, 0.2712], ["Ge", 0.2472, 0.25, 0.2712], ["Si", 0.0027, 0.5, 0.2712], ["Ge", 0.2472, 0.75, 0.2712], ["Si", 0.5027, 0.0, 0.2712], ["Ge", 0.7472, 0.25, 0.2712], ["Si", 0.5027, 0.5, 0.2712], ["Ge", 0.7472, 0.75, 0.2712], ["Si", 0.1223, 0.375, 0.226], ["Ge", 0.3778, 0.125, 0.226], ["Si", 0.1223, 0.875, 0.226], ["Ge", 0.3778, 0.625, 0.226], ["Si", 0.6223, 0.375, 0.226], ["Ge", 0.8778, 0.125, 0.226], ["Si", 0.6223, 0.875, 0.226], ["Ge", 0.8778, 0.625, 0.226], ["Si", 0.0027, 0.25, 0.1808], ["Ge", 0.2472, 0.0, 0.1808], ["Si", 0.0027, 0.75, 0.1808], ["Ge", 0.2472, 0.5, 0.1808], ["Si", 0.5027, 0.25, 0.1808], ["Ge", 0.7472, 0.0, 0.1808], ["Si", 0.5027, 0.75, 0.1808], ["Ge", 0.7472, 0.5, 0.1808], ["Si", 0.1223, 0.125, 0.1356], ["Ge", 0.3778, 0.375, 0.1356], ["Si", 0.1223, 0.625, 0.1356], ["Ge", 0.3778, 0.875, 0.1356], ["Si", 0.6223, 0.125, 0.1356], ["Ge", 0.8778, 0.375, 0.1356], ["Si", 0.6223, 0.625, 0.1356], ["Ge", 0.8778, 0.875, 0.1356], ["Si", 0.0055, 0.9989, 0.0892], ["Ge", 0.2558, 0.239, 0.0898], ["Si", 0.012, 0.4914, 0.0921], ["Ge", 0.2541, 0.7429, 0.0919], ["Si", 0.5063, 0.9969, 0.0918], ["Ge", 0.7562, 0.2435, 0.0891], ["Si", 0.5122, 0.4922, 0.0899], ["Ge", 0.7482, 0.7472, 0.0886], ["Si", 0.1388, 0.371, 0.0461], ["Ge", 0.4015, 0.1282, 0.0436], ["Si", 0.1276, 0.8682, 0.0475], ["Ge", 0.4051, 0.6368, 0.0485], ["Si", 0.622, 0.3559, 0.043], ["Ge", 0.8971, 0.1286, 0.0404], ["Si", 0.6229, 0.8792, 0.0443], ["Ge", 0.8834, 0.6118, 0.0493], ["Si", 0.0118, 0.2771, 0.9943], ["Ge", 0.2819, 0.9682, 0.0054], ["Si", 0.0383, 0.7085, 0.0091], ["Ge", 0.2666, 0.5136, 0.0062], ["Si", 0.572, 0.1929, 0.9857], ["Ge", 0.7224, 0.0411, 0.0039], ["Si", 0.498, 0.7775, 0.9911], ["Ge", 0.778, 0.4632, 0.0027], ["O", 0.6919, 0.939, 0.8681], ["O", 0.9738, 0.6728, 0.5563], ["Al", 0.8023, 0.6472, 0.7363], ["Al", 0.9602, 0.0686, 0.6312], ["Al", 0.7467, 0.2254, 0.745], ["O", 0.0644, 0.0231, 0.4957], ["O", 0.0068, 0.0086, 0.5819], ["Al", 0.4514, 0.4484, 0.5949], ["O", 0.5821, 0.2271, 0.7404], ["Al", 0.4645, 0.1745, 0.7772], ["Si", 0.2926, 0.5454, 0.905], ["O", 0.4177, 0.6977, 0.7246], ["O", 0.4655, 0.7227, 0.5227], ["O", 0.6197, 0.5084, 0.4899], ["Al", 0.8512, 0.6491, 0.9372], ["O", 0.3875, 0.6703, 0.9058], ["O", 0.9245, 0.6141, 0.7739], ["O", 0.7615, 0.5305, 0.9516], ["O", 0.7318, 0.5651, 0.8334], ["Al", 0.3248, 0.986, 0.5456], ["O", 0.7708, 0.7782, 0.9498], ["Al", 0.665, 0.8552, 0.9182], ["Al", 0.3119, 0.2351, 0.5535], ["Si", 0.8372, 0.9091, 0.8501], ["O", 0.2542, 0.0184, 0.9488], ["O", 0.4201, 0.9618, 0.883], ["Al", 0.7672, 0.4115, 0.8313], ["O", 0.92, 0.4525, 0.8369], ["Si", 0.69, 0.7456, 0.6299], ["O", 0.3177, 0.4504, 0.7362], ["O", 0.8372, 0.1807, 0.6172], ["O", 0.4899, 0.2411, 0.883], ["O", 0.3241, 0.4543, 0.8664], ["O", 0.0606, 0.6917, 0.8277], ["O", 0.1789, 0.8465, 0.9031], ["O", 0.8382, 0.7386, 0.6258], ["O", 0.9218, 0.4835, 0.6372], ["O", 0.2744, 0.8872, 0.6956], ["O", 0.3557, 0.577, 0.5869], ["O", 0.6678, 0.683, 0.764], ["O", 0.4081, 0.4028, 0.4629], ["Al", 0.5432, 0.7762, 0.7493], ["O", 0.0269, 0.9677, 0.9618], ["Al", 0.408, 0.5376, 0.7022], ["O", 0.8327, 0.2906, 0.694], ["O", 0.6336, 0.7176, 0.5823], ["O", 0.7775, 0.3789, 0.5505], ["Al", 0.0735, 0.718, 0.8852], ["O", 0.0186, 0.4386, 0.7149], ["O", 0.8409, 0.1109, 0.7518], ["Al", 0.1739, 0.4167, 0.722], ["O", 0.2961, 0.2081, 0.804], ["O", 0.6236, 0.7194, 0.8851], ["Si", 0.1265, 0.9758, 0.9239], ["O", 0.9675, 0.2037, 0.5393], ["O", 0.0485, 0.1818, 0.6531], ["Si", 0.1366, 0.2216, 0.9003], ["Si", 0.7442, 0.2289, 0.6549], ["Al", 0.8877, 0.6255, 0.8334], ["O", 0.6604, 0.8838, 0.6437], ["O", 0.5705, 0.9251, 0.5495], ["O", 0.31, 0.4762, 0.9524], ["O", 0.1145, 0.4745, 0.7926], ["O", 0.5489, 0.4653, 0.9031], ["Al", 0.8214, 0.2293, 0.5607], ["O", 0.6956, 0.7629, 0.5023], ["O", 0.0634, 0.5207, 0.4971], ["O", 0.4764, 0.3294, 0.8036], ["Al", 0.369, 0.3132, 0.8475], ["O", 0.7288, 0.3574, 0.7795], ["O", 0.8757, 0.8922, 0.468], ["Al", 0.9629, 0.1036, 0.7853], ["O", 0.1633, 0.603, 0.9031], ["O", 0.9007, 0.3664, 0.9857], ["Si", 0.5994, 0.3304, 0.9011], ["Al", 0.5453, 0.6135, 0.9178], ["O", 0.8786, 0.3869, 0.4636], ["Al", 0.2614, 0.7291, 0.7052], ["Al", 0.4044, 0.1157, 0.9078], ["Si", 0.6079, 0.9772, 0.6797], ["O", 0.0966, 0.3275, 0.8681], ["O", 0.1131, 0.0561, 0.7727], ["O", 0.5955, 0.9101, 0.7257], ["Al", 0.2416, 0.4958, 0.6231], ["O", 0.901, 0.0125, 0.8252], ["O", 0.2489, 0.2757, 0.5043], ["Si", 0.0738, 0.6198, 0.7813], ["O", 0.5661, 0.0629, 0.4831], ["Al", 0.6312, 0.4872, 0.6728], ["Si", 0.339, 0.0145, 0.6898], ["Si", 0.5913, 0.782, 0.5379], ["Si", 0.0362, 0.3742, 0.8225], ["O", 0.3127, 0.8579, 0.5744], ["Al", 0.573, 0.3775, 0.7633], ["O", 0.5262, 0.8599, 0.9456], ["O", 0.0002, 0.2568, 0.7966], ["O", 0.0952, 0.0832, 0.8898], ["O", 0.4732, 0.1167, 0.9586], ["O", 0.7868, 0.5106, 0.7054], ["Si", 0.0914, 0.6068, 0.5391], ["O", 0.5409, 0.3881, 0.5554], ["O", 0.686, 0.1055, 0.6753], ["O", 0.5357, 0.8086, 0.8094], ["O", 0.7663, 0.9908, 0.9503], ["O", 0.1234, 0.5409, 0.5865], ["O", 0.9781, 0.7391, 0.9618], ["O", 0.8103, 0.7786, 0.8269], ["O", 0.4336, 0.1123, 0.5507], ["Si", 0.6545, 0.3935, 0.5237], ["O", 0.1768, 0.2452, 0.7264], ["O", 0.4697, 0.0138, 0.6674], ["O", 0.2082, 0.1019, 0.5551], ["Al", 0.3618, 0.8355, 0.9179], ["O", 0.0884, 0.2484, 0.9501], ["O", 0.2707, 0.5984, 0.6695], ["Si", 0.9005, 0.433, 0.6857], ["O", 0.5545, 0.4857, 0.7246], ["O", 0.6903, 0.1355, 0.5538], ["O", 0.9267, 0.8765, 0.8911], ["O", 0.3567, 0.9311, 0.4848], ["O", 0.2821, 0.2149, 0.8938], ["O", 0.8622, 0.7676, 0.7097], ["O", 0.6333, 0.284, 0.9504], ["O", 0.322, 0.3504, 0.5916], ["O", 0.3477, 0.8241, 0.9811], ["Si", 0.2207, 0.1457, 0.7647], ["O", 0.6612, 0.2818, 0.4878], ["Si", 0.1731, 0.2252, 0.671], ["Al", 0.6602, 0.7072, 0.8248], ["O", 0.1403, 0.6118, 0.9988], ["Al", 0.5381, 0.9453, 0.8395], ["O", 0.1567, 0.6791, 0.7456], ["O", 0.5234, 0.0706, 0.8105], ["O", 0.6434, 0.6451, 0.6624], ["O", 0.1971, 0.3693, 0.6618], ["O", 0.0428, 0.7207, 0.6516], ["Al", 0.8943, 0.889, 0.9474], ["Al", 0.3419, 0.7117, 0.5583], ["O", 0.476, 0.4779, 0.6504], ["O", 0.3454, 0.0852, 0.7402], ["O", 0.212, 0.6893, 0.5199], ["O", 0.6649, 0.3451, 0.6448], ["Al", 0.972, 0.622, 0.6126], ["O", 0.7151, 0.3187, 0.871], ["O", 0.9347, 0.9459, 0.6629], ["Si", 0.9282, 0.8032, 0.6655], ["Si", 0.0572, 0.0898, 0.5437], ["Si", 0.5764, 0.0666, 0.5365], ["O", 0.9276, 0.6425, 0.8893], ["O", 0.2701, 0.1197, 0.6619], ["O", 0.5429, 0.6467, 0.9742]]}, "structure_after_r2scan": {"lattice_angstrom": [[11.106, 0.0, 0.0], [0.0, 11.106, 0.0], [0.0, 0.0, 30.713]], "sites_fractional": [["Si", 0.9748, 0.9706, 0.4538], ["Ge", 0.2787, 0.293, 0.4502], ["Si", 0.9787, 0.4762, 0.4539], ["Ge", 0.2595, 0.7692, 0.4599], ["Si", 0.4632, 0.9846, 0.4498], ["Ge", 0.7546, 0.2827, 0.4436], ["Si", 0.511, 0.4794, 0.4496], ["Ge", 0.7526, 0.7771, 0.4503], ["Si", 0.1211, 0.3829, 0.4074], ["Ge", 0.3708, 0.133, 0.4064], ["Si", 0.1155, 0.8713, 0.4089], ["Ge", 0.3918, 0.633, 0.414], ["Si", 0.6219, 0.3817, 0.3959], ["Ge", 0.8797, 0.1254, 0.4112], ["Si", 0.6059, 0.8766, 0.4057], ["Ge", 0.8772, 0.6285, 0.4112], ["Si", 0.0043, 0.2492, 0.3632], ["Ge", 0.2435, 0.9995, 0.363], ["Si", 0.0013, 0.7455, 0.3625], ["Ge", 0.2517, 0.5098, 0.3646], ["Si", 0.501, 0.2457, 0.3591], ["Ge", 0.745, 0.0041, 0.3638], ["Si", 0.5003, 0.748, 0.3606], ["Ge", 0.7547, 0.5104, 0.3597], ["Si", 0.1223, 0.125, 0.3164], ["Ge", 0.3778, 0.375, 0.3164], ["Si", 0.1223, 0.625, 0.3164], ["Ge", 0.3778, 0.875, 0.3164], ["Si", 0.6223, 0.125, 0.3164], ["Ge", 0.8778, 0.375, 0.3164], ["Si", 0.6223, 0.625, 0.3164], ["Ge", 0.8778, 0.875, 0.3164], ["Si", 0.0027, 0.0, 0.2712], ["Ge", 0.2472, 0.25, 0.2712], ["Si", 0.0027, 0.5, 0.2712], ["Ge", 0.2472, 0.75, 0.2712], ["Si", 0.5027, 0.0, 0.2712], ["Ge", 0.7472, 0.25, 0.2712], ["Si", 0.5027, 0.5, 0.2712], ["Ge", 0.7472, 0.75, 0.2712], ["Si", 0.1223, 0.375, 0.226], ["Ge", 0.3778, 0.125, 0.226], ["Si", 0.1223, 0.875, 0.226], ["Ge", 0.3778, 0.625, 0.226], ["Si", 0.6223, 0.375, 0.226], ["Ge", 0.8778, 0.125, 0.226], ["Si", 0.6223, 0.875, 0.226], ["Ge", 0.8778, 0.625, 0.226], ["Si", 0.0027, 0.25, 0.1808], ["Ge", 0.2472, 0.0, 0.1808], ["Si", 0.0027, 0.75, 0.1808], ["Ge", 0.2472, 0.5, 0.1808], ["Si", 0.5027, 0.25, 0.1808], ["Ge", 0.7472, 0.0, 0.1808], ["Si", 0.5027, 0.75, 0.1808], ["Ge", 0.7472, 0.5, 0.1808], ["Si", 0.1223, 0.125, 0.1356], ["Ge", 0.3778, 0.375, 0.1356], ["Si", 0.1223, 0.625, 0.1356], ["Ge", 0.3778, 0.875, 0.1356], ["Si", 0.6223, 0.125, 0.1356], ["Ge", 0.8778, 0.375, 0.1356], ["Si", 0.6223, 0.625, 0.1356], ["Ge", 0.8778, 0.875, 0.1356], ["Si", 0.0009, 0.0022, 0.0896], ["Ge", 0.25, 0.2481, 0.089], ["Si", 0.0091, 0.4937, 0.0918], ["Ge", 0.2514, 0.7448, 0.0917], ["Si", 0.5107, 0.9949, 0.0911], ["Ge", 0.754, 0.2459, 0.0887], ["Si", 0.5053, 0.4973, 0.0892], ["Ge", 0.7457, 0.7497, 0.0888], ["Si", 0.1332, 0.3766, 0.0437], ["Ge", 0.3796, 0.1114, 0.0458], ["Si", 0.1169, 0.8669, 0.0488], ["Ge", 0.3978, 0.6395, 0.0463], ["Si", 0.6165, 0.3602, 0.0428], ["Ge", 0.8926, 0.129, 0.0395], ["Si", 0.6223, 0.8793, 0.0418], ["Ge", 0.8783, 0.6133, 0.049], ["Si", 0.0025, 0.2788, 0.9949], ["Ge", 0.2647, 0.9618, 0.004], ["Si", 0.0291, 0.7128, 0.008], ["Ge", 0.2569, 0.521, 0.0037], ["Si", 0.5766, 0.2129, 0.9846], ["Ge", 0.7139, 0.048, 0.0033], ["Si", 0.4901, 0.7789, 0.991], ["Ge", 0.7735, 0.4678, 0.0018], ["O", 0.6786, 0.9561, 0.8671], ["O", 0.9582, 0.6911, 0.5506], ["Al", 0.7877, 0.662, 0.7339], ["Al", 0.9517, 0.0872, 0.6315], ["Al", 0.7493, 0.2522, 0.742], ["O", 0.053, 0.9998, 0.4969], ["O", 0.9979, 0.0119, 0.5848], ["Al", 0.4304, 0.4284, 0.5961], ["O", 0.5854, 0.2439, 0.7366], ["Al", 0.4715, 0.1827, 0.7707], ["Si", 0.2848, 0.5551, 0.9024], ["O", 0.4079, 0.7192, 0.725], ["O", 0.46, 0.7043, 0.519], ["O", 0.6109, 0.5013, 0.4878], ["Al", 0.8436, 0.6598, 0.9361], ["O", 0.3766, 0.6821, 0.9036], ["O", 0.9105, 0.6318, 0.772], ["O", 0.7633, 0.5357, 0.9507], ["O", 0.7224, 0.5835, 0.8323], ["Al", 0.3167, 0.9669, 0.543], ["O", 0.76, 0.7876, 0.9467], ["Al", 0.6531, 0.8684, 0.9172], ["Al", 0.3071, 0.2101, 0.5514], ["Si", 0.8242, 0.9287, 0.8487], ["O", 0.247, 0.0222, 0.948], ["O", 0.4129, 0.9801, 0.8848], ["Al", 0.7597, 0.4309, 0.829], ["O", 0.9124, 0.4721, 0.8358], ["Si", 0.6703, 0.7578, 0.6282], ["O", 0.2982, 0.4801, 0.7333], ["O", 0.8275, 0.1938, 0.6145], ["O", 0.4794, 0.2509, 0.8821], ["O", 0.32, 0.4655, 0.8635], ["O", 0.0502, 0.7062, 0.8254], ["O", 0.1669, 0.8555, 0.9012], ["O", 0.8188, 0.7609, 0.6231], ["O", 0.9028, 0.5085, 0.6328], ["O", 0.2645, 0.9146, 0.6981], ["O", 0.3342, 0.5587, 0.5833], ["O", 0.656, 0.7003, 0.7626], ["O", 0.3977, 0.3968, 0.4632], ["Al", 0.5341, 0.7966, 0.7482], ["O", 0.0176, 0.9776, 0.9604], ["Al", 0.3949, 0.5597, 0.7003], ["O", 0.8227, 0.3095, 0.6894], ["O", 0.6198, 0.7108, 0.5817], ["O", 0.7684, 0.3709, 0.5481], ["Al", 0.0685, 0.7267, 0.8827], ["O", 0.0045, 0.462, 0.71], ["O", 0.8349, 0.1309, 0.7472], ["Al", 0.1534, 0.4386, 0.7271], ["O", 0.2536, 0.2444, 0.8063], ["O", 0.6083, 0.7362, 0.8824], ["Si", 0.116, 0.985, 0.9221], ["O", 0.9564, 0.189, 0.5342], ["O", 0.0401, 0.2066, 0.6493], ["Si", 0.1253, 0.2331, 0.8997], ["Si", 0.7319, 0.244, 0.6512], ["Al", 0.8771, 0.6455, 0.8321], ["O", 0.632, 0.8959, 0.6394], ["O", 0.5672, 0.9087, 0.5434], ["O", 0.3038, 0.487, 0.9498], ["O", 0.0999, 0.4883, 0.788], ["O", 0.5454, 0.476, 0.9009], ["Al", 0.8119, 0.221, 0.5567], ["O", 0.693, 0.74, 0.501], ["O", 0.0481, 0.5225, 0.4973], ["O", 0.4617, 0.3309, 0.7982], ["Al", 0.3557, 0.3213, 0.8443], ["O", 0.7206, 0.3813, 0.7766], ["O", 0.8614, 0.8875, 0.4662], ["Al", 0.9521, 0.12, 0.7826], ["O", 0.1534, 0.6079, 0.8993], ["O", 0.8883, 0.3629, 0.9856], ["Si", 0.5926, 0.3401, 0.8974], ["Al", 0.534, 0.6252, 0.9139], ["O", 0.8702, 0.384, 0.4629], ["Al", 0.2553, 0.7561, 0.7064], ["Al", 0.3921, 0.1334, 0.9115], ["Si", 0.5935, 0.994, 0.6764], ["O", 0.082, 0.3398, 0.8678], ["O", 0.1026, 0.0788, 0.7687], ["O", 0.5858, 0.9285, 0.723], ["Al", 0.2202, 0.5358, 0.6258], ["O", 0.8852, 0.0313, 0.8223], ["O", 0.2434, 0.2543, 0.5026], ["Si", 0.0592, 0.6385, 0.7784], ["O", 0.5597, 0.0538, 0.4802], ["Al", 0.6136, 0.5011, 0.6704], ["Si", 0.3263, 0.0425, 0.6905], ["Si", 0.585, 0.7648, 0.5348], ["Si", 0.0253, 0.3885, 0.8218], ["O", 0.31, 0.839, 0.5719], ["Al", 0.5635, 0.3926, 0.761], ["O", 0.515, 0.8709, 0.946], ["O", 0.9822, 0.2752, 0.795], ["O", 0.0881, 0.0937, 0.8883], ["O", 0.4516, 0.1538, 0.9658], ["O", 0.7718, 0.5262, 0.7027], ["Si", 0.0757, 0.6195, 0.536], ["O", 0.5325, 0.3931, 0.5558], ["O", 0.6739, 0.1187, 0.6696], ["O", 0.526, 0.8284, 0.8078], ["O", 0.7531, 0.0005, 0.9488], ["O", 0.1067, 0.569, 0.5856], ["O", 0.9657, 0.7506, 0.9621], ["O", 0.7989, 0.7972, 0.8256], ["O", 0.427, 0.0896, 0.5474], ["Si", 0.6427, 0.389, 0.5231], ["O", 0.1624, 0.2726, 0.7238], ["O", 0.4559, 0.0395, 0.6675], ["O", 0.2005, 0.0807, 0.5523], ["Al", 0.3563, 0.8483, 0.918], ["O", 0.0769, 0.2544, 0.9498], ["O", 0.2658, 0.6373, 0.6669], ["Si", 0.8861, 0.4546, 0.6809], ["O", 0.5391, 0.5008, 0.7229], ["O", 0.6836, 0.1214, 0.5516], ["O", 0.9135, 0.8985, 0.8894], ["O", 0.3489, 0.9177, 0.4812], ["O", 0.2711, 0.2292, 0.8952], ["O", 0.8478, 0.781, 0.7069], ["O", 0.6362, 0.2875, 0.9449], ["O", 0.3285, 0.3097, 0.5918], ["O", 0.3371, 0.8255, 0.9801], ["Si", 0.2054, 0.1764, 0.764], ["O", 0.6496, 0.2755, 0.4874], ["Si", 0.1636, 0.2557, 0.6673], ["Al", 0.649, 0.7252, 0.8232], ["O", 0.1343, 0.6225, 0.9945], ["Al", 0.5256, 0.9619, 0.8396], ["O", 0.1428, 0.6993, 0.7433], ["O", 0.5049, 0.0824, 0.8087], ["O", 0.6265, 0.661, 0.6628], ["O", 0.1881, 0.3981, 0.6567], ["O", 0.0244, 0.7442, 0.6468], ["Al", 0.8833, 0.9003, 0.9456], ["Al", 0.3364, 0.6944, 0.5541], ["O", 0.458, 0.4889, 0.6491], ["O", 0.336, 0.1194, 0.7405], ["O", 0.2029, 0.6902, 0.5142], ["O", 0.6501, 0.3595, 0.6424], ["Al", 0.9523, 0.6476, 0.6081], ["O", 0.7035, 0.3291, 0.865], ["O", 0.9158, 0.967, 0.6637], ["Si", 0.9107, 0.8239, 0.6631], ["Si", 0.0477, 0.077, 0.5427], ["Si", 0.5709, 0.0513, 0.5336], ["O", 0.9195, 0.6614, 0.8877], ["O", 0.2565, 0.1441, 0.6623], ["O", 0.5383, 0.6543, 0.97]]}, "definitions": "The barrier for holes is the channel's valence edge less the insulator's, and that for electrons is the insulator's conduction edge less the channel's. By our own rule, the glass's valence edge passes over one filled level for every 20 anions, which in oxides usually puts it 0.2 to 0.7 eV under the highest, and with nitrogen can put it further. Its conduction edge passes over up to as many empty levels that are spread over fewer than ten atoms.", "run_times": ["r²SCAN and HSE06 on the channel's crystal in our DFT code (8 atoms): 40 s on 16 vCPUs (AMD EPYC).", "melt, quench and vibrations of the glass with PET-MAD, 6 runs (116 atoms): 2,317 to 2,415 s each on 4 vCPUs (AMD EPYC).", "r²SCAN relaxation of the glass in our DFT code, 6 runs (116 atoms): 118 to 211 s each on 16 vCPUs (AMD EPYC, Intel Xeon).", "levels of the glass in our DFT code, once with HSE06 and twice with dielectric-dependent PBE0, 6 runs (116 atoms): 167 to 314 s each on 16 vCPUs (AMD EPYC, Intel Xeon).", "melt and quench of the insulator on the channel with PET-MAD, 10 runs (239 atoms): 990 to 1,347 s each on 16 vCPUs (AMD EPYC).", "r²SCAN relaxation of the stack in our DFT code, 10 runs (239 atoms): 164 to 600 s each on 16 vCPUs (AMD EPYC, Intel Xeon)."]}